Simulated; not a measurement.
{"formula": "Li5Ni5Sn2O12", "space_group": "C2", "property": "relaxed structure and formation energy", "method": {"name": "r²SCAN+U (U = 2.4 eV on Ni)", "program": "dft", "known_error": "On oxides and halides with a U in our tests, it missed measured formation enthalpies by 0.03 eV per atom and volumes by 1% on average. Its competing phases and elements may have used any of our builds. Put on one zero, their energies agreed within 0.13 meV per atom in nine of ten, but about one magnetic run in fifty ended in another state."}, "notes": ["A learned potential took the relaxation's first steps, and DFT finished it. No distortion of lower symmetry was looked for, except any that an order of spins or orbitals brings, so the crystal may be unstable against one.", "The values with spin–orbit coupling rest on a further run, with no atom moved and the spins started along c. All the others leave it out.", "The hull is built from a list of measured and predicted phases of these elements, in the same method. Most of those were relaxed by a learned potential and then loosely by DFT, which in a few left the potential's cell as it was.", "The energies of the metals with a U, and of O₂, F₂ and Cl₂, each have a shift that is fitted to measured formation enthalpies.", "A label such as Li1 counts that element's sites, in the structure's order.", "The formation energy is relative to bcc Li, Ni's fitted energy, grey Sn and O₂'s fitted energy.", "Our list of phases has no other structure of this formula, so none was compared.", "The relaxed crystal is itself among the listed phases, one from the Materials Project.", "Its gap is called direct or indirect in the zone of the magnetic cell, which is twice as large as the crystal's primitive cell and folds its bands.", "In our tests on oxides of divalent Mn or Ni, the gap in r²SCAN with a U was mostly too narrow, by up to 1.8 eV.", "r²SCAN+U can choose the wrong magnetic order, or give one to a crystal that really has none."], "caution": "Some of these results are doubtful; see the notes after them.", "structure": {"cell": {"a": 5.155, "b": 8.952, "c": 9.855, "beta": 100.76}, "sites": [["Li", "2a", 0, 0, 0], ["Li", "4c", 0.2482, 0.4755, 0.2511], ["Li", "4c", 0.2485, 0.8381, 0.2456], ["Ni", "2a", 0, 0.3352, 0], ["Ni", "2b", 0, 0.4912, 0.5], ["Ni", "2b", 0, 0.8249, 0.5], ["Ni", "4c", 0.2489, 0.1599, 0.2474], ["Sn", "2a", 0, 0.668, 0], ["Sn", "2b", 0, 0.1581, 0.5], ["O", "4c", 0.1081, 0.4962, 0.8831], ["O", "4c", 0.113, 0.1817, 0.886], ["O", "4c", 0.123, 0.6571, 0.38], ["O", "4c", 0.1259, -0.0018, 0.3767], ["O", "4c", 0.1248, 0.8208, 0.8735], ["O", "4c", 0.1282, 0.3199, 0.3798]], "relaxed_in": "r²SCAN+U (U = 2.4 eV on Ni)", "before_relaxation": {"source": "a calculated one from the Materials Project", "space_group": "C2", "cell": {"a": 5.204, "b": 9.031, "c": 9.942, "beta": 100.41}, "sites": [["Li", "2a", 0, 0, 0], ["Li", "4c", 0.2475, 0.4814, 0.2482], ["Li", "4c", 0.2483, 0.8388, 0.2447], ["Ni", "2a", 0, 0.3325, 0], ["Ni", "2b", 0, 0.498, 0.5], ["Ni", "2b", 0, 0.8293, 0.5], ["Ni", "4c", 0.2482, 0.1618, 0.2467], ["Sn", "2a", 0, 0.666, 0], ["Sn", "2b", 0, 0.1638, 0.5], ["O", "4c", 0.1136, 0.4981, 0.8802], ["O", "4c", 0.1165, 0.1774, 0.8825], ["O", "4c", 0.1213, 0.6632, 0.3805], ["O", "4c", 0.129, 0.0027, 0.3777], ["O", "4c", 0.1296, 0.82, 0.8744], ["O", "4c", 0.131, 0.325, 0.3798]]}}, "values": {"formation_energy_eV_per_atom": -1.715, "energy_above_hull_meV_per_atom": 16, "band_gap_eV": 0.71, "gap_is_direct": true, "least_direct_gap_eV": 0.71, "density_g_per_cm3": 5.63, "volume_Å3_per_atom": 9.31, "magnetic_order": "antiferromagnetic", "kind_of_order_is_decided_in_this_method": true, "net_moment_μB_per_formula_unit": 0.0, "formation_energy_with_spin_orbit_eV_per_atom": -1.713, "band_gap_with_spin_orbit_eV": 0.71, "dimensions_of_bonding": 3, "is_polar": true, "nearest_neighbours_Å": {"Ni–O": 1.93, "Sn–O": 2.03, "Li–O": 2.04}, "neighbours": {"Li1 and Li3": "6 O at 2.06 to 2.26 Å [LiO₆ octahedron, angles 80 to 97°]", "Li2": "6 O at 2.04 to 2.47 Å [LiO₆ octahedron, uneven bonds, angles 84 to 97°]", "Ni1": "6 O (2 at 1.93, 2 at 1.99 and 2 at 2.10 Å) [NiO₆ octahedron, angles 87 to 94°]", "Ni2, Ni3 and Ni4": "6 O at 2.05 to 2.17 Å [NiO₆ octahedron, angles 85 to 96°]", "Sn1 and Sn2": "6 O at 2.03 to 2.10 Å [SnO₆ octahedron, angles 83 to 95°]", "O1": "2 Ni at 1.99 and 2.17 Å, 1 Sn at 2.06 Å and 3 Li (1 at 2.06, 1 at 2.12 and 1 at 2.13 Å)", "O2": "2 Ni at 1.93 and 2.08 Å, 1 Sn at 2.10 Å and 3 Li (2 at 2.12 and 1 at 2.47 Å)", "O3, O4 and O6": "3 Ni at 2.06 to 2.14 Å, 1 Sn at 2.06 to 2.08 Å and 2 Li at 2.06 to 2.26 Å", "O5": "1 Sn at 2.03 Å, 3 Li (1 at 2.04, 1 at 2.06 and 1 at 2.20 Å) and 2 Ni at 2.05 and 2.10 Å"}, "shortest_distances_of_other_pairs_Å": {"Li–Ni": 2.83, "Li–Li": 2.85, "Li–Sn": 2.94, "Ni–Sn": 2.97, "Ni–Ni": 2.98}, "lowest_mixture_of_other_formulas": [{"formula": "Li2SnO3", "space_group": "C2/c", "share_of_atoms": 0.5, "formation_energy_eV_per_atom": -2.135}, {"formula": "NiO", "space_group": "Fm-3m", "share_of_atoms": 0.375, "formation_energy_eV_per_atom": -1.234, "structure_is_from": "the Materials Project"}, {"formula": "Li2NiO3", "space_group": "C2/m", "share_of_atoms": 0.125, "formation_energy_eV_per_atom": -1.604, "structure_is_from": "the Materials Project"}], "energy_above_that_mixture_meV_per_atom": 16}, "notes_on_the_results": {"notes": ["Through its 6 O, Li1 shares edges with 4 Li, 5 Ni and 3 Sn, and corners with 4 Li (Li–O–Li 171 to 172°) and 2 Ni. Through their 6 O, Li2 and Li3 each share edges with 4 Li, 6 Ni and 2 Sn, and corners with 1 Li (Li–O–Li 171 to 172°), 3 Ni and 2 Sn. Through its 6 O, Ni1 shares edges with 7 Li, 2 Ni and 3 Sn, and corners with 4 Li and 2 Ni (Ni–O–Ni 175°). Through their 6 O, Ni2 and Ni3 each share edges with 4 Li, 5 Ni and 3 Sn, and corners with 4 Li and 2 Ni (Ni–O–Ni 176 to 177°). Through its 6 O, Ni4 shares edges with 7 Li, 3 Ni and 2 Sn, and corners with 1 Li, 3 Ni (Ni–O–Ni 175 to 177°) and 2 Sn. Through its 6 O, Sn1 shares edges with 7 Li and 5 Ni, and corners with 4 Li and 2 Ni. Through its 6 O, Sn2 shares edges with 4 Li and 8 Ni, and corners with 4 Li and 2 Ni.", "Occupations of the d shells' natural orbitals, out of 1 for each spin, with U = 2.4 eV on Ni: Ni1, majority 1.00 × 4, 0.69 and minority 1.00 × 3, 0.29, 0.22; Ni2, majority 1.00 × 4, 0.99 and minority 1.00 × 3, 0.16 × 2; Ni3, majority 1.00 × 5 and minority 1.00 × 3, 0.16, 0.15; Ni4, majority 1.00 × 3, 0.99, 0.98 and minority 1.00 × 2, 0.99, 0.16, 0.14.", "The electrons with a U may settle in several states, and this is the lowest that a search found in this cell."]}, "run_times": {"relaxation_and_ground_state": ["The learned potential PET-OMat, first guess at the structure, which DFT may not use (24 atoms): 7 s on 4 vCPUs (Intel Xeon).", "r²SCAN+U single point, 28 runs: from 18 s (48 atoms, 16 k-points, spin-polarised, light settings) to 5.0 min (24 atoms, 240 k-points, spin-polarised) on 4 vCPUs, summing to 41 min.", "r²SCAN+U single point, 3 runs (spin-polarised, light settings): from 15 s (24 atoms, 60 k-points) to 29 s (48 atoms, 40 k-points) on 16 vCPUs, summing to 62 s.", "r²SCAN+U single point (24 atoms, 196 k-points, spin-polarised): 5 s on one H100 GPU.", "r²SCAN+U search for the lowest filling of the orbitals, 2 runs (spin-polarised, light settings): 55 s (48 atoms, 6 k-points) and 61 s (24 atoms, 12 k-points) on 4 vCPUs.", "r²SCAN+U relaxation, 3 runs (spin-polarised): from 55 s (48 atoms, 54 k-points, 8 steps) to 2.0 min (24 atoms, 192 k-points, 11 steps) on 16 vCPUs (AMD EPYC), summing to 4.1 min.", "r²SCAN+U relaxation (24 atoms, 108 k-points, spin-polarised, 7 steps): 3.8 min on 4 vCPUs (Intel Xeon Platinum 8375C).", "r²SCAN+U single point with band energies (48 atoms, 120 k-points, bands at 124 k-points, spin-polarised): 10 s on one H100 GPU.", "r²SCAN+U single point with band energies (48 atoms, 120 k-points, bands at 43 k-points, spin-polarised): 2.2 min on 16 vCPUs (AMD EPYC).", "r²SCAN+U single point with band energies (48 atoms, 36 k-points, bands at 14 k-points, spin-polarised): 3.6 min on 4 vCPUs (Intel Xeon Platinum 8259CL).", "r²SCAN+U+SOC single point with band energies (48 atoms, 36 k-points, bands at 14 k-points): 1.7 min on 16 vCPUs (AMD EPYC).", "Together these used 5.8 vCPU-hours and 14 s of an H100."]}}